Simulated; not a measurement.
{"formula": "Cs3Ba2PaTe6", "space_group": "C2/m", "property": "Bader charges", "method": {"name": "r²SCAN+rVV10, with Bader's analysis of the density", "program": "our DFT code", "known_error": "In our tests on over 100 crystals, our DFT code's and VASP's mean charges of an element differed by 0.01 e in the median, and by about 0.3 e at most, in perchlorates, where our DFT code's match a calculation with all the electrons."}, "notes": ["A Bader charge is not an oxidation state: in a salt it's usually smaller, and in an alloy it also counts how the atoms share the space.", "Our own script averages the atoms' charges, and gives any maximum of the density on a bond between two like atoms of a non-metal or metalloid to those atoms.", "The values leave out spin–orbit coupling.", "The remaining notes are on the crystal's structure and ground state.", "Few compounds of Pa have been made, so a missing competing phase is likelier than usual.", "The gap in r²SCAN+rVV10 is typically 20 to 30% too narrow, by our tests.", "With spin–orbit coupling a gap in r²SCAN+rVV10 is usually too narrow, so it needn't be nearer the real one than the gap without."], "structure": {"cell": {"a": 8.468, "b": 14.591, "c": 9.178, "beta": 107.78}, "sites": [["Cs", "2a", 0, 0, 0], ["Cs", "4g", 0, 0.3215, 0], ["Ba", "4h", 0, 0.165, 0.5], ["Pa", "2d", 0, 0.5, 0.5], ["Te", "4i", 0.2771, 0, 0.7048], ["Te", "8j", 0.2132, 0.3525, 0.699]], "relaxed_in": "r²SCAN+rVV10", "starting_structure": "a calculated one from the Alexandria database"}, "values": {"mean_charges_e": {"Cs": 0.76, "Ba": 1.4, "Pa": 1.97, "Te": -1.18}, "mean_basin_volumes_Å3": {"Cs": 42.1, "Ba": 30.0, "Pa": 22.6, "Te": 54.6}}, "ground_state": {"method": "r²SCAN+rVV10", "program": "our DFT code", "energy_above_hull_meV_per_atom": 0, "magnetic_order": "none"}, "run_times": {"this_property": ["Our DFT code, r²SCAN+rVV10 single point with Bader charges (12 atoms, 84 k-points): 13 s on 16 vCPUs (AMD EPYC)."]}}